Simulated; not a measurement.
{"formula": "BaMnAgP", "space_group": "P4/nmm", "property": "magnetocrystalline anisotropy and orbital moments", "method": {"name": "r²SCAN with spin–orbit coupling, in the projected form, by second variation, summed by tetrahedra", "program": "dft", "known_error": "On 20 ferromagnetic metals in our tests, given their measured structures and orders, it had the measured easy direction for 16 and the anisotropy constant within a factor of two for 10, but another order can reverse its sign. r²SCAN has no unique form for spins that can tilt. On 60 random magnets with small cells, in the DFT code but with smearing, older PAW data and coarser k-meshes, the spin–orbit part in its multicollinear form, which we trust less, differed from the projected form's by a median of 21%, and had the other sign for 6. In the projected form, second variation came within 10% of self-consistent runs for 56 of the 58 of those that had both."}, "notes": ["In the calculated order, spins are opposed in all of the Mn–Mn pairs at 2.83 Å and in none at 4.01 Å. The real crystal's pattern can be another.", "The anisotropy is for 0 K, and includes the dipolar energy. We haven't tested the orbital moments against measurements.", "The remaining notes are on the crystal's structure and ground state.", "r²SCAN can give a metal moments that are too large, or that the real one lacks, and can choose the wrong order."], "values": {"anisotropy_constant_MJ_per_m3": 0.13, "anisotropy_energy_meV_per_magnetic_atom": 0.079, "easy_axis": "c", "direction_is_clear_of_the_k_point_error": true, "orbital_moments_μB": {"spins along c": {"Mn": 0.008}, "spins along a": {"Mn": 0.012}}}, "structure": {"origin_choice": 2, "cell": {"a": 4.009, "c": 11.89}, "sites": [["Ba", "2c", 0.25, 0.25, 0.2607], ["Mn", "2a", 0.75, 0.25, 0], ["Ag", "2b", 0.75, 0.25, 0.5], ["P", "2c", 0.25, 0.25, 0.8828]], "relaxed_in": "r²SCAN", "starting_structure": "a calculated one from the Alexandria database"}, "ground_state": {"method": "r²SCAN", "program": "dft", "energy_above_hull_meV_per_atom": 70, "magnetic_order": "antiferromagnetic"}, "notes_on_the_results": {"notes": ["Spin–orbit coupling is added to the collinear state by second variation. In r²SCAN the spin moments within atomic spheres are Mn ±3.64 μB.", "The easy axis is c. Spins at right angles to it, along a, cost 0.079 meV per magnetic atom more, so K = 0.133 MJ/m³, to within about 0.023 from the k-points and how they are summed.", "In meV per magnetic atom, the energy along a less that along c is made of +0.013 from spin–orbit coupling in second variation with smearing, −0.001 from removing the smearing and +0.067 from the dipolar fields between the atoms (without a sample's shape). Half the change in each element's spin–orbit energy is Ba −0.004, Mn +0.008, Ag +0.007, P +0.003. That splits what two elements cause together equally between them, and would add up to the first part if second order were exact.", "Orbital moments are means over a site's atoms, projected on orthogonalised (Löwdin) atomic orbitals, in second variation, and positive where parallel to the atom's spin.", "The dipolar part is summed over the spin density of the run without spin–orbit coupling. It leaves out each atom's field on itself, taking an atom to be all the points that lie nearest to it. With touching spheres as the atoms, it would be +0.069 meV per magnetic atom, in place of +0.067.", "In its projected form, r²SCAN sees the spin density only along the direction that is being tested, so a tilt of the spins away from that direction has no exchange field.", "The finest k-mesh has 1,600 points. The directions' energies are summed on it by tetrahedra, which have no smearing but converge more slowly with the k-mesh. The density, the spin and orbital moments and the elements' shares have a Gaussian smearing of 0.1 eV. The PAW data and the cutoff, of 528 eV, are the defaults of the DFT code."]}, "run_times": {"this_property": ["r²SCAN single point (8 atoms, 200 k-points, spin-polarised): 49 s on 4 vCPUs (Intel Xeon).", "NumPy and SciPy, dipolar sum over the spin density: 9 s on 4 vCPUs (Intel Xeon).", "r²SCAN single point with force-theorem magnetic anisotropy, continued from the converged state (8 atoms, 200 k-points, 1,600-point k-mesh for the non-self-consistent bands, spin-polarised): 5.8 min on 4 vCPUs (Intel Xeon).", "Together these used 27 vCPU-minutes."]}}